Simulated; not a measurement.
{"subject": "A step of wet etching: the Zn–O bond of Zn(OH)(H₂O)₂–OIn(OH)₂(H₂O), attacked in water by HF₂⁻, with 3 further water molecules", "context": "The cluster is a free molecule that stands for one site of an oxide of In, Ga, Zn or Sn, such as IGZO or ITO, with no lattice to hold it. A metal starts with at most four neighbours here, fewer than it has in many solids, and so may react far more easily than its film. Its levels include its uptake of water, which is taken to be fast, so they aren't like for like with a nonmetal's. It can take up only the case's own few waters, which it shares with any second metal, so it may still have too few. The etchant is met in buffered and dilute HF. Clusters and etchants are crossed systematically, so this needn't be a workable etch, and one step's rate isn't a film's etch rate.", "cluster_smiles": "[OH][In]([OH])(<-[OH2])[O:2][Zn:1]([OH])(<-[OH2])<-[OH2]", "etchant_smiles": "[F-:3].F", "numbered_atoms": "1 is the centre, 2 leaves it, and 3 or an atom like it attacks. Protons on N, O, S and halogens are free to move, so the names are of the starting forms.", "total_charge": -1, "method": {"search": "A learned potential (OrbMol-v2), with a correction for the solvent that we fitted to DFT, searched at random for the complexes, intermediates and saddles, with protons passing directly or by way of the other molecules. It kept only paths on which the named etchant breaks the named bond, though a water may bind the centre too, and which leave the cluster's other bonds whole. So an attack by another of the molecules, on another bond or on a capping group may be faster. It also left out structures with a further bridge to a metal, which can be much lower. Most of that search ran on a quicker network that we taught to copy the potential, which then refined the lowest. A second search tried more of the waters on each metal, and other ways of sharing them and their protons, at the minima and saddles of the likelier paths, and a third did so again at those that then seemed to decide the barrier. DFT converged those that seemed clearly lower, and ωB97M-V chose among them. B3LYP-D4 binds each of a metal's ligands about 10 kJ/mol more weakly than ωB97M-V. That, and its liking for H₃O⁺, were then allowed for in choosing those forms, the paths and the side wells. All structures are closed shells, so no path by way of radicals, or of the solid's own electrons and holes, was searched.", "structures_and_vibrations": "B3LYP-D4 in PySCF, in a C-PCM continuum of water with SMD's radii (but at least 2 Å for metals), then converged the lowest candidates, followed each saddle downhill to both its ends by relaxations in short steps, and gave the vibrations, by differences of its forces. Its basis is def2-SVP on H to F, and def2-TZVP on heavier atoms without the main groups' f functions, with diffuse functions on N, chalcogens and halogens. Every structure, vibration and energy here is from DFT or beyond. ", "energies": "Final energies are single points by PySCF, in the def2-TZVPD basis with density fitting, in SMD's continuum of water at 25 °C, with SMD18's radii for Br and I and at least 2 Å for each metal. Elements past Kr have def2's scalar-relativistic core potentials, and there is no other relativity, no spin–orbit coupling and no counterpoise correction. The second continuum is C-PCM, with 1.2 times the van der Waals radii (1.32 Å for H, and at least 2.4 Å for metals) and no surface tensions. The values in a vacuum are on the same structures. There most ions with two or more negative charges don't bind their last electrons, which only the basis holds in. CCSD(T) is a composite estimate of its basis limit in a vacuum, with ωB97M-V's solvation energy added: Hartree–Fock in quadruple zeta, MP2's correlation extrapolated from triple and quadruple zeta (both by PySCF), and Psi4's DLPNO-CCSD(T) less its local MP2 in triple zeta, with its normal cut-offs, but for a tight one on pairs and looser ones on triples. The bases are jun-cc-pV(n+d)Z for H, B to F and Al to Cl, cc-pwCVnZ for the d block, and aug-cc-pwCVnZ less its highest diffuse shell for the heavier p block, with core potentials from Cu on. The d block's outer cores and the heavier p block's d shells are correlated, and other cores are frozen. On 14 small reactions of ours, the local approximation was 0.014 eV (0.6% of their mean size) from canonical CCSD(T) on average, and at most 0.04 eV (3%), and bound every complex a little too weakly.", "charges_and_bond_orders": "Charges, Wiberg's bond orders (both in intrinsic atomic orbitals) and frontier levels are ωB97M-V's in SMD. Atoms are numbered by their lines in that point's own structure, and angles are in degrees.", "free_energies": "A free energy adds to each method's energy the zero-point and thermal terms of a rigid rotor and harmonic oscillator, with Grimme's free-rotor entropy for soft modes, at 1 mol/L. Each state is the lowest arrangement that was found for it, with no symmetry number or entropy of conformers, so values are for one bond. Changes of conformer and of hydrogen bonds, the moves of protons away from an intermediate's centre or within the reactants' and products' complexes, and a metal's uptake of water are all taken to be fast.", "barriers_and_rates": "The barrier is the largest rise in free energy along the path, from the separate reactants, their complex, or any intermediate that is reached before that rise's top. B3LYP-D4, with estimated thermal terms, judges which minima off the path are so reached. But where such a minimum seemed deep enough to raise the barrier, and its way in lay within about 30 kJ/mol of that top, ωB97M-V at 25 °C settles it for all methods. Every method's barrier is along the path that is lowest by ωB97M-V, which needn't be its own lowest. Rates are Eyring's, with no tunnelling or recrossing. The continuum is that of pure water at 25 °C at every temperature, which is a rough stand-in for a hot or concentrated bath, and its own entropy is counted in the energy. Bringing molecules together costs a gas's entropy here, so a barrier from the separate reactants probably grows too fast with temperature, by roughly 15 kJ/mol in 100 K, and these rates give no reliable activation energy."}, "known_errors": "These calculations missed their check against measurements, in every method. On 31 measured rates of molecules in water, ωB97M-V's barriers are 13 kJ/mol (17%) off on average, which is over a hundredfold in rate. It orders 49 of 53 clearly different pairs of molecules' rates rightly, but its differences are about as far off as the measured ones are large. Against 19 etch rates of Si, Ge and their compounds, each taken as one site's barrier, it's 27 kJ/mol (30%) off, and orders only 16 of 21 clear pairs rightly, so it doesn't predict selectivities. Its 22 activation energies are 30 kJ/mol (51%) too low on average. No molecule tested an oxidation, fluoride's attack on Si, or any bond of Si or Ge but Si–O, and nothing tested HfO₂, ZrO₂, a low-k film or any III–V compound but AlN. For metals, ωB97M-V's barriers are 15 kJ/mol (29%) too low on average for eight exchanges on dissolved Al and Ga. Against nine etch rates of metals' oxides they are 44 (54%) too low, and order only 8 of 14 clear pairs rightly. In our own tests, three new searches in place of the one, with an earlier and less thorough way of following them up, moved 102 barriers by 4 kJ/mol (6%) on average, 13 of them by over 10, and by at most 26. Converging and vibrating the structures again in a triple-zeta basis on every atom moved 21 smaller cases' barriers by 1.2 kJ/mol (1.4%) on average, and by at most 4. The forces leave out the grid's response. Adding it, on a finer grid, moved 34 structures' free energies by 0.3 kJ/mol on average (0.4% of a typical barrier), and by at most 3.", "separate_reactants": {"about": "The zero of every level is the cluster alone at 1 mol/L, and the etchant together with its waters at 1 mol/L, each in the continuum. The cluster's form has OH(In) and OH(In)(Zn) in place of the named form's O(In)(Zn) and OH₂(In), since none was found that is clearly lower by ωB97M-V. Its metal has taken up no more water there, so the other levels include any that it then binds. The etchant's waters are arranged as in a further search, for forms with fewer hydrogen bonds, whose softer vibrations lower the free energy. ", "cluster": {"centre": "Zn2", "centre's_charge": 1.56, "centre's_neighbours": [{"atoms": "Zn2–O5", "group": "OH(In), which leaves", "length_ang": 1.995, "bond_order": 0.16, "charge": -1.03, "hydrogen_bonds_accepted": 0}, {"atoms": "Zn2–O1", "group": "OH", "length_ang": 1.892, "bond_order": 0.28, "charge": -1.2, "hydrogen_bonds_accepted": 0, "angle_from_the_leaving_atom": 127}, {"atoms": "Zn2–O3", "group": "OH₂", "length_ang": 2.065, "bond_order": 0.12, "charge": -0.85, "hydrogen_bonds_accepted": 0, "angle_from_the_leaving_atom": 99}, {"atoms": "Zn2–O4", "group": "OH₂", "length_ang": 2.064, "bond_order": 0.12, "charge": -0.85, "hydrogen_bonds_accepted": 0, "angle_from_the_leaving_atom": 97}], "highest_filled_eV": -10.295, "lowest_empty_eV": 0.027}, "etchant_with_its_waters": {"molecules": "HF₂⁻ + 3 H₂O", "highest_filled_eV": -11.33, "imaginary_modes_counted_as_real_per_cm": ["52i"]}}, "mechanism": "binding first: the metal takes a new group, beside its waters or in place of one, and the bond breaks afterwards", "lowest_path_found": [{"point": "the reactants' complex", "molecules": "InZnH₁₄O₉⁺ + 2 F⁻ + H₂O", "free_energy_at_25_C_kJ_per_mol": {"ωB97M-V": -15.7, "PBE0-D3(BJ)": -11.2, "r²SCAN-D4": -33.7, "LC-ωPBE-D3(BJ)": -5.3, "ωB97M-V in C-PCM": -38.2}, "energy_without_thermal_terms_by_ωB97M-V_kJ_per_mol": -115.9, "centre": "Zn6", "centre's_charge": 1.57, "centre's_neighbours": [{"atoms": "Zn6–O5", "group": "OH(In), which leaves", "length_ang": 2.007, "bond_order": 0.17, "charge": -1.04, "hydrogen_bonds_accepted": 0}, {"atoms": "Zn6–O8", "group": "OH₂", "length_ang": 2.064, "bond_order": 0.13, "charge": -0.88, "hydrogen_bonds_accepted": 0, "angle_from_the_leaving_atom": 111}, {"atoms": "Zn6–O9", "group": "OH₂", "length_ang": 2.121, "bond_order": 0.12, "charge": -0.85, "hydrogen_bonds_accepted": 0, "angle_from_the_leaving_atom": 88}, {"atoms": "Zn6–O13", "group": "OH₂", "length_ang": 2.142, "bond_order": 0.12, "charge": -0.87, "hydrogen_bonds_accepted": 0, "angle_from_the_leaving_atom": 91}, {"atoms": "Zn6–O14", "group": "OH₂", "length_ang": 2.071, "bond_order": 0.14, "charge": -0.83, "hydrogen_bonds_accepted": 0, "angle_from_the_leaving_atom": 143}]}, {"point": "saddle 1", "what": "Between the two ends of its descents, Zn6–F10 forms.", "unstable_mode_per_cm": "103i", "that_mode_mostly_changes": ["Zn6–F10"], "free_energy_at_25_C_kJ_per_mol": {"ωB97M-V": 0.9, "PBE0-D3(BJ)": 11.3, "r²SCAN-D4": -16.9, "LC-ωPBE-D3(BJ)": 10.9, "ωB97M-V in C-PCM": -21.0}, "energy_without_thermal_terms_by_ωB97M-V_kJ_per_mol": -89.2, "centre": "Zn6", "centre's_charge": 1.56, "centre's_neighbours": [{"atoms": "Zn6–O5", "group": "OH(In), which leaves", "length_ang": 1.975, "bond_order": 0.16, "charge": -1.03, "hydrogen_bonds_accepted": 0}, {"atoms": "Zn6–O8", "group": "OH₂", "length_ang": 2.081, "bond_order": 0.12, "charge": -0.86, "hydrogen_bonds_accepted": 0, "angle_from_the_leaving_atom": 93}, {"atoms": "Zn6–O9", "group": "OH₂", "length_ang": 2.061, "bond_order": 0.14, "charge": -0.84, "hydrogen_bonds_accepted": 0, "angle_from_the_leaving_atom": 114}, {"atoms": "Zn6–F10", "group": "F", "length_ang": 2.523, "bond_order": 0.04, "charge": -0.76, "hydrogen_bonds_accepted": 2, "angle_from_the_leaving_atom": 83}, {"atoms": "Zn6–O14", "group": "OH", "length_ang": 1.943, "bond_order": 0.22, "charge": -1.08, "hydrogen_bonds_accepted": 1, "angle_from_the_leaving_atom": 117}]}, {"point": "intermediate 1", "what": "an intermediate with the bond whole, and a new group other than water on the metal", "molecules": "InZnH₁₀O₇F + F⁻ + 3 H₂O", "free_energy_at_25_C_kJ_per_mol": {"ωB97M-V": -29.1, "PBE0-D3(BJ)": -27.9, "r²SCAN-D4": -45.7, "LC-ωPBE-D3(BJ)": -20.3, "ωB97M-V in C-PCM": -44.1}, "energy_without_thermal_terms_by_ωB97M-V_kJ_per_mol": -130.3, "centre": "Zn6", "centre's_charge": 1.57, "centre's_neighbours": [{"atoms": "Zn6–O5", "group": "OH(In), which leaves", "length_ang": 2.004, "bond_order": 0.15, "charge": -1.04, "hydrogen_bonds_accepted": 0}, {"atoms": "Zn6–O9", "group": "OH", "length_ang": 1.943, "bond_order": 0.21, "charge": -1.08, "hydrogen_bonds_accepted": 1, "angle_from_the_leaving_atom": 103}, {"atoms": "Zn6–F11", "group": "F", "length_ang": 1.916, "bond_order": 0.18, "charge": -0.82, "hydrogen_bonds_accepted": 1, "angle_from_the_leaving_atom": 112}, {"atoms": "Zn6–O12", "group": "OH₂", "length_ang": 2.068, "bond_order": 0.13, "charge": -0.86, "hydrogen_bonds_accepted": 0, "angle_from_the_leaving_atom": 101}]}, {"point": "saddle 2", "what": "Between the two ends of its descents, Zn6–O5 breaks.", "unstable_mode_per_cm": "90i", "that_mode_mostly_changes": ["O5–Zn6"], "free_energy_at_25_C_kJ_per_mol": {"ωB97M-V": -3.0, "PBE0-D3(BJ)": 7.7, "r²SCAN-D4": -18.7, "LC-ωPBE-D3(BJ)": 11.6, "ωB97M-V in C-PCM": -24.8}, "energy_without_thermal_terms_by_ωB97M-V_kJ_per_mol": -99.2, "centre": "Zn6", "centre's_charge": 1.57, "centre's_neighbours": [{"atoms": "Zn6–O5", "group": "OH(In), which leaves", "length_ang": 2.732, "bond_order": 0, "charge": -0.95, "hydrogen_bonds_accepted": 1}, {"atoms": "Zn6–O7", "group": "OH₂", "length_ang": 2.145, "bond_order": 0.12, "charge": -0.85, "hydrogen_bonds_accepted": 0, "angle_from_the_leaving_atom": 78}, {"atoms": "Zn6–O8", "group": "OH₂", "length_ang": 2.103, "bond_order": 0.12, "charge": -0.85, "hydrogen_bonds_accepted": 0, "angle_from_the_leaving_atom": 87}, {"atoms": "Zn6–O9", "group": "OH₂", "length_ang": 2.156, "bond_order": 0.11, "charge": -0.84, "hydrogen_bonds_accepted": 0, "angle_from_the_leaving_atom": 62}, {"atoms": "Zn6–F10", "group": "F", "length_ang": 1.962, "bond_order": 0.15, "charge": -0.82, "hydrogen_bonds_accepted": 1, "angle_from_the_leaving_atom": 163}, {"atoms": "Zn6–O14", "group": "OH₂", "length_ang": 2.076, "bond_order": 0.14, "charge": -0.87, "hydrogen_bonds_accepted": 0, "angle_from_the_leaving_atom": 90}]}, {"point": "the products' complex", "molecules": "InH₇O₅ + ZnH₅O₃F + F⁻ + 2 H₂O", "free_energy_at_25_C_kJ_per_mol": {"ωB97M-V": -15.8, "PBE0-D3(BJ)": -19.5, "r²SCAN-D4": -33.7, "LC-ωPBE-D3(BJ)": -11.5, "ωB97M-V in C-PCM": -29.1}, "energy_without_thermal_terms_by_ωB97M-V_kJ_per_mol": -106.0, "centre": "Zn6", "centre's_charge": 1.57, "centre's_neighbours": [{"atoms": "Zn6–O5", "group": "OH(In), which leaves", "length_ang": 6.035, "bond_order": 0, "charge": -1.0, "hydrogen_bonds_accepted": 0}, {"atoms": "Zn6–O7", "group": "OH", "length_ang": 1.936, "bond_order": 0.22, "charge": -1.07, "hydrogen_bonds_accepted": 1}, {"atoms": "Zn6–F10", "group": "F", "length_ang": 1.927, "bond_order": 0.17, "charge": -0.82, "hydrogen_bonds_accepted": 1}, {"atoms": "Zn6–O13", "group": "OH₂", "length_ang": 2.028, "bond_order": 0.15, "charge": -0.88, "hydrogen_bonds_accepted": 0}, {"atoms": "Zn6–O14", "group": "OH₂", "length_ang": 2.025, "bond_order": 0.14, "charge": -0.88, "hydrogen_bonds_accepted": 0}]}], "barrier": {"at_25_C_kJ_per_mol": {"ωB97M-V": 30.3, "PBE0-D3(BJ)": 35.5, "r²SCAN-D4": 28.6, "LC-ωPBE-D3(BJ)": 31.9, "ωB97M-V in C-PCM": 29.4}, "range_over_the_methods_kJ_per_mol": 6.9, "that_range_as_percent_of_ωB97M-V's_barrier": 23, "by_ωB97M-V_it_runs": "from intermediate 2, a side well that is reached more easily than that top, to saddle 2", "its_parts_by_ωB97M-V_kJ_per_mol": {"energy_in_a_vacuum": 2.9, "the_continuum": 29.2, "zero_point_energy": -4.0, "thermal_enthalpy": -2.3, "minus_T_times_entropy": 4.5}, "the_same_rise_by_the_structures'_B3LYP-D4_kJ_per_mol": 35.1}, "rates": [{"celsius": 25, "barrier_by_ωB97M-V_kJ_per_mol": 30.3, "log10_of_the_rate_per_second_with_1_mol_per_L_of_etchant": {"ωB97M-V": 7.5, "PBE0-D3(BJ)": 6.6, "r²SCAN-D4": 7.8, "LC-ωPBE-D3(BJ)": 7.2, "ωB97M-V in C-PCM": 7.6}}, {"celsius": 80, "barrier_by_ωB97M-V_kJ_per_mol": 31.1, "log10_of_the_rate_per_second_with_1_mol_per_L_of_etchant": {"ωB97M-V": 8.3, "PBE0-D3(BJ)": 7.6, "r²SCAN-D4": 8.5, "LC-ωPBE-D3(BJ)": 8.1, "ωB97M-V in C-PCM": 8.4}}], "another_path": {"mechanism": "binding first: the metal takes a new group, beside its waters or in place of one, and the bond breaks afterwards", "points": ["the reactants' complex", "saddle 1", "intermediate 1", {"point": "saddle 3", "what": "Between the two ends of its descents, Zn6–F10 forms.", "unstable_mode_per_cm": "99i", "that_mode_mostly_changes": ["Zn6–F10"], "free_energy_at_25_C_kJ_per_mol": {"ωB97M-V": -14.1, "PBE0-D3(BJ)": -6.8, "r²SCAN-D4": -28.7, "LC-ωPBE-D3(BJ)": -3.2, "ωB97M-V in C-PCM": -26.0}, "energy_without_thermal_terms_by_ωB97M-V_kJ_per_mol": -107.6, "centre": "Zn6", "centre's_charge": 1.58, "centre's_neighbours": [{"atoms": "Zn6–O5", "group": "OH(In), which leaves", "length_ang": 1.971, "bond_order": 0.18, "charge": -1.04, "hydrogen_bonds_accepted": 0}, {"atoms": "Zn6–O9", "group": "OH₂", "length_ang": 2.092, "bond_order": 0.12, "charge": -0.87, "hydrogen_bonds_accepted": 0, "angle_from_the_leaving_atom": 94}, {"atoms": "Zn6–F10", "group": "F", "length_ang": 2.57, "bond_order": 0.04, "charge": -0.69, "hydrogen_bonds_accepted": 4, "angle_from_the_leaving_atom": 88}, {"atoms": "Zn6–F11", "group": "F", "length_ang": 1.905, "bond_order": 0.19, "charge": -0.82, "hydrogen_bonds_accepted": 1, "angle_from_the_leaving_atom": 128}, {"atoms": "Zn6–O12", "group": "OH₂", "length_ang": 2.061, "bond_order": 0.13, "charge": -0.85, "hydrogen_bonds_accepted": 0, "angle_from_the_leaving_atom": 109}]}, {"point": "intermediate 2", "what": "an intermediate with the bond whole, and a new group other than water on the metal", "molecules": "InZnH₁₀O₇F₂⁻ + 3 H₂O", "free_energy_at_25_C_kJ_per_mol": {"ωB97M-V": -33.3, "PBE0-D3(BJ)": -21.4, "r²SCAN-D4": -47.3, "LC-ωPBE-D3(BJ)": -18.9, "ωB97M-V in C-PCM": -54.1}, "energy_without_thermal_terms_by_ωB97M-V_kJ_per_mol": -131.3, "centre": "Zn6", "centre's_charge": 1.57, "centre's_neighbours": [{"atoms": "Zn6–O5", "group": "OH(In), which leaves", "length_ang": 2.0, "bond_order": 0.15, "charge": -1.03, "hydrogen_bonds_accepted": 0}, {"atoms": "Zn6–F10", "group": "F", "length_ang": 1.906, "bond_order": 0.19, "charge": -0.88, "hydrogen_bonds_accepted": 0, "angle_from_the_leaving_atom": 115}, {"atoms": "Zn6–F11", "group": "F", "length_ang": 2.002, "bond_order": 0.12, "charge": -0.76, "hydrogen_bonds_accepted": 2, "angle_from_the_leaving_atom": 98}, {"atoms": "Zn6–O12", "group": "OH", "length_ang": 1.956, "bond_order": 0.2, "charge": -1.04, "hydrogen_bonds_accepted": 2, "angle_from_the_leaving_atom": 105}]}, {"point": "saddle 4", "what": "Between the two ends of its descents, Zn6–O5 breaks.", "unstable_mode_per_cm": "101i", "that_mode_mostly_changes": ["O5–Zn6"], "free_energy_at_25_C_kJ_per_mol": {"ωB97M-V": 2.1, "PBE0-D3(BJ)": 16.1, "r²SCAN-D4": -10.5, "LC-ωPBE-D3(BJ)": 21.1, "ωB97M-V in C-PCM": -21.2}, "energy_without_thermal_terms_by_ωB97M-V_kJ_per_mol": -91.2, "centre": "Zn6", "centre's_charge": 1.58, "centre's_neighbours": [{"atoms": "Zn6–O5", "group": "OH(In), which leaves", "length_ang": 2.663, "bond_order": 0.03, "charge": -0.96, "hydrogen_bonds_accepted": 1}, {"atoms": "Zn6–F10", "group": "F", "length_ang": 1.978, "bond_order": 0.14, "charge": -0.81, "hydrogen_bonds_accepted": 1, "angle_from_the_leaving_atom": 163}, {"atoms": "Zn6–F11", "group": "F", "length_ang": 1.982, "bond_order": 0.14, "charge": -0.79, "hydrogen_bonds_accepted": 1, "angle_from_the_leaving_atom": 87}, {"atoms": "Zn6–O12", "group": "OH₂", "length_ang": 2.101, "bond_order": 0.13, "charge": -0.86, "hydrogen_bonds_accepted": 0, "angle_from_the_leaving_atom": 93}, {"atoms": "Zn6–O13", "group": "OH₂", "length_ang": 2.187, "bond_order": 0.1, "charge": -0.82, "hydrogen_bonds_accepted": 0, "angle_from_the_leaving_atom": 79}, {"atoms": "Zn6–O14", "group": "OH₂", "length_ang": 2.157, "bond_order": 0.11, "charge": -0.85, "hydrogen_bonds_accepted": 0, "angle_from_the_leaving_atom": 64}]}, "the products' complex"], "barrier_at_25_C_kJ_per_mol": {"ωB97M-V": 35.5, "PBE0-D3(BJ)": 44.0, "r²SCAN-D4": 36.9, "LC-ωPBE-D3(BJ)": 41.5, "ωB97M-V in C-PCM": 33.0}}, "net_reaction": {"about": "That bond's reaction with the neutral reagent, between separate molecules in the continuum with no explicit water, each at 1 mol/L but for water, which is pure. The form of [OH][Zn](<-[OH2])(<-[OH2])[O][In]([OH])([OH])<-[OH2] that is used has OH(In) and OH(In)(Zn) in place of the named form's O(In)(Zn) and OH₂(In), since none was found that is clearly lower by ωB97M-V. Against eight measured equilibria, ωB97M-V's net reactions are 28 kJ/mol (109%) too favourable for the four in which HF replaces a borate's OH, and 6 (47%) off on average for the rest. Against the NBS tables (Wagman et al., J. Phys. Chem. Ref. Data 11, Suppl. 2, 1982), ωB97M-V in SMD hydrates a lone HF 14 kJ/mol (43%) too weakly, and a water 4 kJ/mol (16%) too strongly, which by itself makes the side with HF too high.", "smiles": "F + [OH][Zn](<-[OH2])(<-[OH2])[O][In]([OH])([OH])<-[OH2] >> [OH][In]([OH])([OH])<-[OH2] + [OH][Zn](<-[OH2])(<-[OH2])[F]", "free_energy_at_25_C_kJ_per_mol": {"ωB97M-V": 4.4, "PBE0-D3(BJ)": 12.3, "r²SCAN-D4": 11.6, "LC-ωPBE-D3(BJ)": 6.2, "CCSD(T)": 4.6, "ωB97M-V in C-PCM": 24.1}, "energy_without_thermal_terms_by_ωB97M-V_kJ_per_mol": 38.9}, "starts_in_the_search": 10767, "series": ["Zn(OH)(H₂O)₂ bound to a metal through O, in which what changes is the group that leaves", "Zn(OH)(H₂O)₂–OIn(OH)₂(H₂O) with each etchant"], "structures_ang": {"the separate cluster": ["O -0.963 1.696 3.061", "Zn -0.475 0.694 1.532", "O 1.407 -0.132 1.733", "O -1.546 -1.022 1.121", "O -0.326 1.356 -0.344", "In 0.447 -0.054 -1.745", "O 0.834 0.687 -3.608", "O 2.078 -0.802 -0.687", "O -1.106 -1.399 -1.400", "H -1.782 2.187 2.902", "H 1.758 -0.433 0.825", "H 1.451 -0.904 2.319", "H 0.118 2.216 -0.406", "H -2.498 -0.946 1.291", "H -0.008 0.839 -4.066", "H 2.913 -0.426 -1.006", "H -1.442 -1.255 0.132", "H -0.860 -2.301 -1.656"], "the reactants' complex": ["O 3.664 2.589 1.031", "In 2.039 1.314 0.865", "O 1.963 -0.673 1.555", "O 0.764 2.093 2.404", "O 0.409 1.601 -0.500", "Zn -1.111 0.332 -0.173", "O -3.339 -2.534 -1.074", "O -0.479 -1.346 0.850", "O -1.574 1.457 1.564", "F -0.800 -2.998 -1.108", "F 1.428 0.482 -2.796", "O 3.184 0.494 -1.009", "O -0.808 -0.583 -2.086", "O -3.135 0.052 -0.513", "H 3.500 3.200 1.766", "H 2.628 -1.205 1.094", "H -2.371 -2.797 -1.069", "H 1.000 1.711 3.263", "H -3.751 -3.048 -0.363", "H -0.502 -2.089 0.182", "H 0.482 -1.194 1.120", "H 0.739 1.406 -1.403", "H -0.673 1.713 1.989", "H -2.054 0.944 2.231", "H 2.533 0.459 -1.793", "H 3.894 1.098 -1.275", "H -0.724 -1.552 -1.872", "H 0.079 -0.271 -2.428", "H -3.686 0.267 0.256", "H -3.295 -0.921 -0.709"], "saddle 1": ["O 0.242 0.373 3.458", "In -0.505 0.311 1.494", "O -1.776 0.028 -0.397", "O -0.755 2.400 1.103", "O 1.344 0.277 0.351", "Zn 1.224 0.936 -1.506", "O -0.410 -1.950 1.399", "O 0.776 2.873 -0.892", "O 3.046 1.043 -2.465", "F 2.319 -1.272 -2.044", "F -2.809 -2.492 2.023", "O -2.577 -0.057 2.387", "O 0.418 -2.709 -1.066", "O -0.387 0.477 -2.491", "H 1.141 0.732 3.439", "H -2.519 0.650 -0.403", "H -1.340 -2.299 1.582", "H -0.489 2.908 1.884", "H -0.135 -2.257 0.493", "H 0.286 3.387 -1.552", "H 0.144 2.763 -0.080", "H 1.711 -0.619 0.324", "H 3.000 1.356 -3.382", "H 3.031 0.034 -2.494", "H -2.582 0.128 3.339", "H -2.766 -1.068 2.289", "H 1.171 -2.167 -1.447", "H 0.725 -3.627 -1.088", "H -1.261 0.191 -1.281", "H -0.265 -0.351 -2.978"], "intermediate 1": ["O -0.397 2.065 3.341", "In -0.100 0.742 1.803", "O 1.815 0.039 2.802", "O -0.748 -1.250 1.682", "O 1.038 1.069 0.050", "Zn 1.993 -0.581 -0.571", "O -3.036 -1.068 0.248", "O -1.946 1.430 0.622", "O 3.177 -0.976 0.917", "F -0.896 1.690 -1.732", "F 2.614 -0.399 -2.374", "O 0.436 -1.941 -0.602", "O -1.506 -0.811 -2.117", "O 1.064 1.447 -3.586", "H -1.203 2.573 3.170", "H 2.324 0.764 3.197", "H -0.535 -1.754 2.482", "H -2.274 -1.301 0.837", "H 3.337 -1.925 1.024", "H -0.243 -1.620 -1.251", "H -2.517 0.626 0.516", "H 2.432 -0.404 2.087", "H -2.646 -1.095 -0.652", "H 0.424 1.366 -0.661", "H -1.290 0.162 -2.052", "H -0.012 -1.823 0.288", "H -1.661 -0.996 -3.054", "H -1.626 1.622 -0.309", "H 1.645 0.771 -3.166", "H 0.337 1.577 -2.936"], "saddle 2": ["O -2.616 3.634 0.139", "In -1.157 2.180 -0.096", "O -0.873 2.168 -2.227", "O 0.876 2.694 0.158", "O -1.693 0.143 -0.167", "Zn 0.675 -1.089 -0.751", "O 0.036 -2.144 1.004", "O 0.866 0.271 -2.343", "O -1.109 -1.791 -1.738", "F 2.021 -2.401 -1.313", "F 0.375 -0.227 2.707", "O -1.096 1.786 2.215", "O 2.031 -4.043 0.711", "O 1.683 0.230 0.495", "H -2.924 3.625 1.058", "H -1.689 1.896 -2.673", "H 0.696 -2.860 1.150", "H 1.205 3.082 -0.667", "H 0.123 -1.502 1.765", "H 0.157 1.018 -2.352", "H 0.780 -0.181 -3.196", "H -1.891 -0.206 0.714", "H -1.409 -2.641 -1.379", "H -1.594 -1.083 -1.206", "H -0.724 2.539 2.700", "H -0.509 0.990 2.443", "H 2.148 -3.472 -0.096", "H 2.834 -3.909 1.238", "H 1.470 1.200 0.300", "H 1.309 0.092 1.407"], "the products' complex": ["O -0.903 1.723 1.047", "In -2.071 1.052 -0.554", "O -1.978 -0.665 -1.742", "O -3.068 -0.309 0.950", "O -3.646 2.272 -1.099", "Zn 0.307 -1.812 0.931", "O -1.489 -2.177 1.554", "O 4.031 -1.924 0.720", "O 3.042 0.692 0.322", "F 1.700 -3.078 1.345", "F 1.623 0.604 -1.804", "O -0.505 1.955 -1.989", "O 0.376 -1.546 -1.078", "O 0.857 -0.040 1.743", "H -0.388 2.494 0.761", "H -1.930 -0.406 -2.674", "H -1.826 -3.017 1.210", "H -2.430 -1.102 1.212", "H -3.273 0.154 1.777", "H 3.188 -2.377 0.960", "H 3.768 -0.992 0.573", "H -3.739 2.989 -0.454", "H 3.491 1.542 0.438", "H 2.544 0.742 -0.548", "H -0.300 2.879 -1.774", "H 0.374 1.449 -1.918", "H -0.554 -1.283 -1.387", "H 0.934 -0.760 -1.348", "H 0.163 0.666 1.497", "H 1.700 0.275 1.328"], "saddle 3": ["O 0.724 2.130 3.457", "In 0.684 0.652 2.010", "O 2.739 0.028 2.035", "O 0.085 -1.365 2.077", "O 0.815 1.139 -0.071", "Zn 1.196 -0.420 -1.216", "O -2.877 -0.444 0.285", "O -1.583 1.163 1.956", "O 3.082 -0.747 -0.371", "F -1.309 -0.473 -1.788", "F 1.628 -0.421 -3.071", "O 0.305 -2.094 -0.409", "O -0.675 -1.055 -4.297", "O -1.399 2.135 -1.511", "H 1.635 2.231 3.770", "H 3.318 0.778 2.237", "H -0.844 -1.433 2.345", "H -2.901 -1.339 0.657", "H 3.357 -1.676 -0.375", "H -0.576 -1.959 -0.810", "H -2.084 0.574 1.317", "H 3.023 -0.461 0.620", "H -2.295 -0.509 -0.521", "H 0.029 1.618 -0.407", "H -1.107 -0.885 -3.427", "H 0.181 -1.885 0.584", "H 0.259 -0.859 -4.061", "H -1.758 2.075 1.675", "H -1.452 1.160 -1.688", "H -2.198 2.341 -1.004"], "intermediate 2": ["O -0.310 -0.057 2.783", "In 0.113 0.920 0.948", "O 1.064 2.574 1.835", "O 1.964 -0.388 0.640", "O 0.549 1.460 -1.109", "Zn 0.531 0.021 -2.497", "O 0.106 -3.060 0.004", "O -1.884 2.061 0.774", "O 1.132 -2.238 2.505", "F 1.015 0.572 -4.257", "F -1.434 -0.358 -2.476", "O 1.496 -1.472 -1.679", "O -1.267 -0.729 0.135", "O -2.794 1.789 -1.727", "H 0.021 0.489 3.512", "H 1.437 3.134 1.138", "H 1.906 -1.118 1.298", "H 0.682 -2.585 -0.655", "H 0.557 -1.442 2.744", "H 2.231 -1.800 -2.215", "H -2.239 2.015 -0.162", "H 1.597 -2.503 3.312", "H 0.564 -2.964 0.863", "H -0.037 2.185 -1.374", "H -1.454 -0.602 -0.830", "H 1.893 -0.837 -0.268", "H -0.834 -1.625 0.175", "H -1.760 3.004 0.967", "H -2.555 2.538 -2.294", "H -2.290 1.016 -2.089"], "saddle 4": ["O -1.628 1.733 3.676", "In -0.974 0.482 2.153", "O 0.315 -0.930 3.124", "O -2.265 -1.038 1.458", "O 0.535 1.165 0.855", "Zn 0.154 -0.114 -1.450", "O 1.323 -2.458 1.251", "O -2.292 1.804 0.697", "O 1.762 0.707 -4.574", "F 0.455 -1.023 -3.181", "F -1.597 0.808 -1.545", "O -0.681 -1.786 -0.491", "O 1.061 1.747 -2.157", "O 2.054 -0.431 -0.478", "H -1.277 1.409 4.519", "H 1.027 -0.460 3.582", "H -2.235 -1.786 2.075", "H 0.969 -1.904 2.026", "H 1.232 1.001 -5.330", "H -1.372 -1.524 0.200", "H -3.242 1.660 0.828", "H 1.246 -0.042 -4.161", "H 1.640 -3.294 1.621", "H 0.374 2.073 0.562", "H 1.361 1.574 -3.086", "H 0.016 -2.223 0.052", "H 0.354 2.407 -2.232", "H -2.080 1.439 -0.219", "H 1.750 0.264 0.173", "H 2.016 -1.259 0.052"]}, "run_times": ["search by a learned potential (OrbMol-v2) plus a model of solvation (30 atoms): 866 s on 32 vCPUs (AMD EPYC).", "convergence of saddles, with the descents to their ends, by B3LYP-D4 in C-PCM water, in PySCF, 8 runs (30 atoms): 461 to 1,086 s each on 16 vCPUs (AMD EPYC, Intel Xeon).", "relaxation of the lowest candidates by B3LYP-D4 in C-PCM water, in PySCF, 8 runs (30 atoms): 205 to 1,076 s each on 16 vCPUs (AMD EPYC, Intel Xeon).", "search by a learned potential (OrbMol-v2) plus a model of solvation, 7 runs (12 to 30 atoms): 100 to 1,800 s each on 16 vCPUs (AMD EPYC, Intel Xeon).", "vibrations by B3LYP-D4 in C-PCM water, in PySCF, 9 runs (30 atoms): 904 to 1,377 s each on 32 vCPUs (AMD EPYC, Intel Xeon).", "def2-TZVPD single points in PySCF, in four functionals in SMD water, and in ωB97M-V also in C-PCM and a vacuum, 16 runs (30 atoms): 886 to 1,316 s each on 8 vCPUs (AMD EPYC, Intel Xeon).", "relaxation of the lowest candidates by B3LYP-D4 in C-PCM water, in PySCF (18 atoms): 431 s on 8 vCPUs (AMD EPYC).", "vibrations by B3LYP-D4 in C-PCM water, in PySCF (18 atoms): 409 s on 16 vCPUs (AMD EPYC).", "relaxation of the lowest candidates by B3LYP-D4 in C-PCM water, in PySCF, 7 runs (2 to 12 atoms): 12 to 272 s each on 4 vCPUs (AMD EPYC, Intel Xeon).", "vibrations by B3LYP-D4 in C-PCM water, in PySCF, 6 runs (2 to 12 atoms): 7 to 196 s each on 4 vCPUs (AMD EPYC, Intel Xeon).", "def2-TZVPD single points in PySCF, in four functionals in SMD water, and in ωB97M-V also in C-PCM and a vacuum, 6 runs (2 to 18 atoms): 11 to 536 s each on 4 vCPUs (AMD EPYC, Intel Xeon).", "search by a learned potential (OrbMol-v2) plus a model of solvation, 3 runs (2 to 10 atoms): 11 to 288 s each on 4 vCPUs (AMD EPYC)."]}